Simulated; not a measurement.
{"formula": "W3Rh3Pt2", "space_group": "Pmmm", "property": "orbital make-up of the electronic states", "method": {"name": "r²SCAN, with Löwdin's projections of the states", "program": "our DFT code", "known_error": "In our tests on 61 crystals, our DFT code and VASP agreed within 0.05 eV on a centre and 1 point on a share nine times in ten, but another choice of orbitals often changes a share by 10 to 60% of itself, and typically moves a centre by 0.1 eV, or by 0.3 for an early metal's d and 0.7 for a metal's p."}, "notes": ["Our DFT code projects the states on free atoms' orbitals, made orthogonal by Löwdin's method, and our own script averages over energy, so counts and shares are approximate.", "A shell's centre is the mean energy of the middle 80% of its filled states, over all its element's atoms, and its marks are the means around their 10% and 90% points. Its count includes its share of the bonds, so a formally empty shell has one too.", "Energies are from the Fermi level, and states are counted down to −12 eV, or −17 for W 5d. A shell may have gaps between its marks, so its centre is a mean and needn't be a level. Weight in a distant band can pull a mark far out, and the centre too.", "Densities of states are of both spins, and are converged to about 5%, except beside narrow peaks and in dips. Those at the Fermi level are averaged over about 0.1 eV, so beside a steep edge they take in its tail.", "The rest of the states lies in shells that aren't named, such as most elements' outer s, or in no orbital, as between the atoms. Most metals' empty p shells aren't projected on, so their neighbours' counts and shares take in part of that weight.", "These states are calculated without spin–orbit coupling, which would split Pt 5d and W 5d."], "structure": {"cell": {"a": 3.869, "b": 3.991, "c": 7.621}, "sites": [["W", "1a", 0, 0, 0], ["W", "2s", 0.5, 0, 0.2492], ["Rh", "1c", 0, 0, 0.5], ["Rh", "1f", 0.5, 0.5, 0], ["Rh", "1h", 0.5, 0.5, 0.5], ["Pt", "2r", 0, 0.5, 0.2493]], "relaxed_in": "r²SCAN", "starting_structure": "a calculated one from the Alexandria database"}, "values": {"filled_shells": {"W 5d": {"electrons_per_atom": 4.9, "centre_eV": -3.46, "lower_mark_eV": -6.4, "upper_mark_eV": -0.8}, "Rh 4d": {"electrons_per_atom": 8.2, "centre_eV": -3.4, "lower_mark_eV": -6.1, "upper_mark_eV": -1.2}, "Pt 5d": {"electrons_per_atom": 8.8, "centre_eV": -4.64, "lower_mark_eV": -6.5, "upper_mark_eV": -1.9}}, "states_at_the_fermi_level_per_eV_per_atom": 0.58, "mean_states_per_eV_per_atom_in_ranges_from_the_fermi_level": {"−1.5 to 0 eV": 0.65, "−0.3 to 0 eV": 0.53, "0 to 0.3 eV": 0.74, "0 to 1.5 eV": 0.93}, "shares_at_the_fermi_level_percent": {"W 5d": 40, "Rh 4d": 38, "Pt 5d": 15, "the rest": 7}, "states_at_the_fermi_level_per_eV_per_atom_of_its_element": {"W 5d": 0.62, "Rh 4d": 0.59, "Pt 5d": 0.34}}, "ground_state": {"method": "r²SCAN", "program": "our DFT code", "energy_above_hull_meV_per_atom": 74, "magnetic_order": "none"}, "notes_on_the_results": {"notes": ["Within 1.5 eV of the Fermi level the density of states, per eV and atom and averaged over about 0.1 eV, is highest (1.23) at +0.65 eV. Within 1.5 eV of the Fermi level it is lowest (0.51) at −0.80 eV."]}, "run_times": {"this_property": ["Our DFT code, r²SCAN single point with density of states (8 atoms, 405 k-points, 2,601-point k-mesh for the density of states): 19 s on 16 vCPUs (AMD EPYC)."]}}